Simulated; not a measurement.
{"formula": "Y4Co7Sn6", "space_group": "Im-3m", "property": "orbital make-up of the electronic states", "method": {"name": "r²SCAN, with Löwdin's projections of the states", "program": "our DFT code", "known_error": "In our tests on 61 crystals, our DFT code and VASP agreed within 0.05 eV on a centre and 1 point on a share nine times in ten, but another choice of orbitals often changes a share by 10 to 60% of itself, and typically moves a centre by 0.1 eV, or by 0.3 for an early metal's d and 0.7 for a metal's p."}, "notes": ["Our DFT code projects the states on free atoms' orbitals, made orthogonal by Löwdin's method, and our own script averages over energy, so counts and shares are approximate.", "A shell's centre is the mean energy of the middle 80% of its filled states, over all its element's atoms, and its marks are the means around their 10% and 90% points. Its count includes its share of the bonds, so a formally empty shell has one too.", "Energies are from the Fermi level, and states are counted down to −12 eV, or −17 for Y 4d, Sn 5s and Sn 5p. A shell may have gaps between its marks, so its centre is a mean and needn't be a level. Weight in a distant band can pull a mark far out, and the centre too.", "Densities of states are of both spins, and are converged to about 5%, except beside narrow peaks and in dips. Those at the Fermi level are averaged over about 0.1 eV, so beside a steep edge they take in its tail.", "The rest of the states lies in shells that aren't named, such as most elements' outer s, or in no orbital, as between the atoms. Most metals' empty p shells aren't projected on, so their neighbours' counts and shares take in part of that weight.", "The d shell of Y is wide enough to take in part of the neighbours' states, so its weight in the filled states and at the Fermi level can be too high.", "These states are calculated without spin–orbit coupling, which would split Sn 5p.", "The remaining notes are on the crystal's structure and ground state.", "r²SCAN puts the magnetic metals Cr, Fe and Co too low in energy beside many of their compounds, so one that has been made can seem unstable, most of all where that element is among its competing phases.", "r²SCAN can give a metal moments that are too large, or that the real one lacks, and can choose the wrong order."], "caution": "The crystal's structure or ground state is in some doubt; see the notes after the results.", "values": {"filled_shells": {"Y 4d": {"electrons_per_atom": 2.4, "centre_eV": -2.36, "lower_mark_eV": -6.5, "upper_mark_eV": -0.6}, "Co 3d": {"electrons_per_atom": 7.8, "centre_eV": -2.1, "lower_mark_eV": -3.5, "upper_mark_eV": -0.8}, "Sn 5s": {"electrons_per_atom": 1.4, "centre_eV": -7.82, "lower_mark_eV": -9.5, "upper_mark_eV": -3.8}, "Sn 5p": {"electrons_per_atom": 3.0, "centre_eV": -2.91, "lower_mark_eV": -5.6, "upper_mark_eV": -0.8}}, "states_at_the_fermi_level_per_eV_per_atom": 0.4, "mean_states_per_eV_per_atom_in_ranges_from_the_fermi_level": {"−1.5 to 0 eV": 1.05, "−0.3 to 0 eV": 0.37, "0 to 0.3 eV": 0.5, "0 to 1.5 eV": 0.63}, "shares_at_the_fermi_level_percent": {"Co 3d": 59, "Sn 5p": 17, "Y 4d": 16, "Sn 5s": 2, "the rest": 7}, "states_at_the_fermi_level_per_eV_per_atom_of_its_element": {"Y 4d": 0.27, "Co 3d": 0.58, "Sn 5s": 0.019, "Sn 5p": 0.2}}, "structure": {"cell": {"a": 8.62}, "sites": [["Y", "8c", 0.25, 0.25, 0.25], ["Co", "2a", 0, 0, 0], ["Co", "12d", 0.25, 0, 0.5], ["Sn", "12e", 0.3167, 0, 0]], "relaxed_in": "r²SCAN", "starting_structure": "a guess, made by putting other elements into a known structure and scaling its cell"}, "ground_state": {"method": "r²SCAN", "program": "our DFT code", "energy_above_hull_meV_per_atom": 144, "magnetic_order": "antiferromagnetic"}, "notes_on_the_results": {"notes": ["Within 1.5 eV of the Fermi level the density of states, per eV and atom and averaged over about 0.1 eV, is highest (1.65) at −1.30 eV. Within 1.5 eV of the Fermi level it is lowest (0.37) at −0.15 eV.", "The remaining notes are on the crystal's structure and ground state.", "A non-collinear magnetic order, of which none was calculated, is likely to be lower.", "In its magnetic order, a distortion strains the crystal by up to 0.3%, which is averaged out in the structure that is given."]}, "run_times": {"this_property": ["Our DFT code, r²SCAN single point with density of states (34 atoms, 4×4×4 k-mesh, 8×8×8 k-mesh for the density of states, spin-polarised): 5.0 min on 16 vCPUs (AMD EPYC)."]}}